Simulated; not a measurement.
{"reaction": "[WO(OH)₃(H₂O)₂] + C₂H₂O₄ ⇌ [WO(C₂O₄)(OH)(H₂O)₂] + 2 H₂O", "what": "Exchange of hydroxide, oxide or water for C₂H₂O₄, to give W(V) with 1 × oxalate, at a net charge of 0", "ligand": {"name": "oxalate", "as_a_neutral_molecule": "C₂H₂O₄", "SMILES_without_its_movable_protons,_and_with_its_donors_numbered": "[O-:1]C(=[O:2])C([O-:3])=[O:4]"}, "about": "An equilibrium in water at 25 °C and infinite dilution, of the sort that decides what wet etches, cleans and polishes dissolve and keep in solution. A complex here has one central atom, and is given in its lowest form found, with whatever number of bound waters that has. Ions and ligands are crossed to fill series, so many of these species would really precipitate, polymerise or react further, or form too slowly to be seen, and none of that is considered.", "series": ["Exchange of hydroxide, oxide or water for C₂H₂O₄, to give M(V) with 1 × oxalate, at a net charge of 0", "Exchange of hydroxide, oxide or water for L, with a charge of 0, to give W(V) with 1 × L, at a net charge of 0", "Exchange of hydroxide, oxide or water for C₂H₂O₄, to give W(V) with n × oxalate, at a net charge of 0", "Exchange of hydroxide, oxide or water for C₂H₂O₄, to give W(V) with 1 × oxalate, at a net charge of q"], "method": {"solvent": "There are two models of the water, both inside a continuum. The fuller one gives each solute 12 explicit outer waters, beyond any that are bound to its centre. The other has no outer waters. The continuum has no hydrogen bonds, and hydrates small or highly charged ions too weakly, so without outer waters a reaction that neutralises charge is often too favourable by many powers of ten.", "structures": "The learned potential OrbMol-v2, with a cheap continuum and corrections from DFT, searched the number of bound waters, the donors, the protons' places, the shape and the conformation. The lowest forms were then relaxed in B3LYP-D4 by PySCF, in C-PCM water with SMD's radii, with def2-SVP on H to F, def2-TZVP on heavier atoms (less the main groups' f functions), and diffuse functions on N, chalcogens and halogens. They were ranked by their free energy in ωB97M-V, the main method, less 8 kJ/mol for each bound water, which is our estimate of its gain from outer waters. The lowest was given outer waters, as were any close second and any likely form with one or two more bound waters, which may last only among outer ones. The lowest of those was then taken, by that method and the potential's vibrations, or by DFT's own where those were in doubt. It's used in every method. The model with no outer waters uses the form from which that cluster was begun, which needn't be its own lowest. Except under its clusters, a species is described below as it is with no outer waters.", "outer_waters": "The learned potential searched about 250 arrangements of the outer waters on that form, and B3LYP-D4 relaxed the whole of the likeliest cluster in which the solute keeps its protons and ligands. Its vibrations are from one-sided differences of DFT's forces, less the potential's estimate of their anharmonic error. A solute X has the chemical potential of X(H₂O)₁₂, less that of (H₂O)₁₂ at a twelfth of the liquid's concentration. One minimum so stands for the liquid's many arrangements. Bound waters may come off as it relaxes, which leaves more than 12 outer ones, and those further ones are subtracted at water's own chemical potential. The solute's conformation isn't searched again among the waters, so it may keep an inner hydrogen bond that they would really open. A free ligand, or an ion with only water's ligands, usually has the mean of two or three independent searches. Any CCSD(T) value with outer waters is ωB97M-V's, plus what CCSD(T) changes in the reaction without them, in which each proton is for this counted as H₃O⁺ less H₂O. There is none if a species has another form among the waters.", "free_energies": "All methods share the terms for nuclear motion: a rigid rotor with B3LYP-D4's unscaled harmonic vibrations, from differences of its forces, with Grimme's free-rotor entropy for modes under about 100 cm⁻¹. Small imaginary wavenumbers, which waters' nearly free turns often give, count as real. The terms include the spin's multiplicity and the symmetry number, which for a complex and its clusters is that of its donors on the nearest ideal polyhedron, halved if it's chiral and its ligand isn't. A linear complex has the whole molecule's, if that is larger. Other forms, conformers and orbital degeneracy aren't counted. Solutes are at 1 mol/L, and water is the pure liquid.", "stand_ins": "So it searched again, with a closed-shell element standing in for the centre, for the outer waters of [WO(OH)₃(H₂O)₂], and for the outer waters of [WO(C₂O₄)(OH)(H₂O)₂]. DFT relaxed both results with the real element, and the second was taken if it was clearly lower or a new form.", "energies": "Final energies are single points by PySCF, in the def2-TZVPD basis with density fitting, in SMD's continuum of water at 25 °C, with SMD18's radii for Br and I and at least 2 Å for each metal. Elements past Kr have def2's scalar-relativistic core potentials, and there is no other relativity, no spin–orbit coupling and no counterpoise correction. The second continuum is C-PCM, with 1.2 times the van der Waals radii (1.32 Å for H, and at least 2.4 Å for metals) and no surface tensions. The values in a vacuum are on the same structures. There most ions with two or more negative charges don't bind their last electrons, which only the basis holds in. ωB97M-V was repeated in def2-QZVPPD, as a check of the basis. Psi4 repeated ωB97M-V as a second code, with PCMSolver's IEF-PCM on the same spheres, in the median of five tilings. It began from PySCF's orbitals in a small basis, and took from PySCF SMD's surface tensions and any core potentials' integrals. Open shells are unrestricted. Several fillings of the centre's open shell were tried where its levels lie close.", "water": "With outer waters, a water molecule's chemical potential is the step from (H₂O)₁₂ to (H₂O)₁₃, by the means of about 16 searches of each. Without them, it's that of one molecule in the continuum, at 55.34 mol/L.", "properties": "Charges, spins and Wiberg's bond orders are of ωB97M-V's orbitals in SMD, in intrinsic atomic orbitals that are built on the free atoms' Hartree–Fock orbitals. The frontier levels are that calculation's too, where the lowest empty one is often a diffuse state, and the dipole is about the centre of mass.", "tests": "Of 464 species that were searched again with twice the starts, 13 came out over 14 kJ/mol lower with outer waters, which is 2.5 powers of ten in a constant, and 13 as much higher. The largest fall was 25 kJ/mol. Of 925 searches of outer waters on ions that had several, 1 ended over 25 kJ/mol above their middle one, or the lower of two. Such a stray is left out, but wouldn't be noticed in a complex with a ligand, which nearly always has only one. In 189 reactions with no outer waters, ωB97M-V/def2-QZVPPD was 2.9 kJ/mol from the main method on average (4.2% of their free energies' mean size). In 189 reactions with no outer waters, ωB97M-V by Psi4 was 0.9 kJ/mol from the main method on average (1.3% of their free energies' mean size).", "runs": "The runs below include those on rival forms, whose warnings needn't apply to the forms that are used."}, "results": [{"model": "with 12 outer waters", "equation": "[WO(OH)₃(H₂O)₂] + C₂H₂O₄ ⇌ [WO(C₂O₄)(OH)(H₂O)₂] + 2 H₂O", "known_error": "We found too few measured constants of this sort to check it. As a rough guide, this is the check of our binding constants. Against 553 binding constants that were measured, or follow from measured constants, ωB97M-V's values with 12 outer waters were 2.5 powers of ten off on average (50% of their mean size), with a mean error of +1.8.", "scatter": "Independent searches of one solute's outer waters scatter by about 6 kJ/mol, which here is a standard deviation of about 1.4 in the value.", "log₁₀ K of exchange": {"ωB97M-V": 6.0, "PBE0-D3(BJ)": 7.0, "r²SCAN-D4": 5.2}, "agreement": "The 3 methods agree in sign, and span 1.8, or 30% of ωB97M-V's value. They share the structures and the model of the water, whose errors aren't in that spread."}, {"model": "with no outer waters", "equation": "[WO(OH)₃(H₂O)₂] + C₂H₂O₄ ⇌ [WO(C₂O₄)(OH)(H₂O)₂] + 2 H₂O", "known_error": "We found too few measured constants of this sort to check it. As a rough guide, this is the check of our binding constants. Against 553 binding constants that were measured, or follow from measured constants, ωB97M-V's values with no outer waters were 9.3 powers of ten off on average (185% of their mean size), with a mean error of +9.3.", "log₁₀ K of exchange": {"ωB97M-V": 10.0, "PBE0-D3(BJ)": 10.1, "r²SCAN-D4": 9.5, "LC-ωPBE-D3(BJ)": 10.7}, "agreement": "The 4 methods agree in sign, and span 1.2, or 12% of ωB97M-V's value. They share the structures and the model of the water, whose errors aren't in that spread.", "in_another_continuum": {"ωB97M-V in C-PCM": 9.1}, "repeats": {"ωB97M-V": 9.99, "ωB97M-V/def2-QZVPPD": 10.02, "ωB97M-V by Psi4": 9.97}}], "free_energy's_parts_kJ_per_mol": {"ωB97M-V energy in a vacuum": -7.1, "ωB97M-V SMD solvation": -37.6, "B3LYP-D4 nuclear motion, with spin and symmetry": -12.4, "total with no outer waters": -57.0, "ωB97M-V change to the model with outer waters": 22.6, "total with 12 outer waters": -34.4}, "species": [{"species": "[WO(OH)₃(H₂O)₂]", "spin": "doublet", "spins_tried": ["doublet"], "ωB97M-V_⟨S²⟩": 0.754, "coordination_number": 6, "shape": "distorted octahedral", "opposite_each_other": ["H₂O and O", "H₂O and OH", "OH and OH"], "bonds_to_the_centre": [{"donor": "O", "B3LYP-D4_lengths_Å": [1.729], "ωB97M-V_bond_orders": [1.73]}, {"donor": "OH", "B3LYP-D4_lengths_Å": [1.953, 1.985, 1.991], "ωB97M-V_bond_orders": [0.77, 0.68, 0.67]}, {"donor": "H₂O", "B3LYP-D4_lengths_Å": [2.185, 2.422], "ωB97M-V_bond_orders": [0.32, 0.18]}], "ωB97M-V_charges_e": {"W": 1.91, "O": -0.72, "OH, on average": -0.5, "H₂O, on average": 0.16}, "ωB97M-V_spin_on_the_centre": 0.96, "most_positive_proton": {"on": "O", "ωB97M-V_charge_e": 0.447, "B3LYP-D4_bond_length_Å": 0.973}, "ωB97M-V_levels_eV": {"highest filled": -7.814, "lowest empty": 0.632}, "ωB97M-V_dipole_D": 13.62, "ωB97M-V_SMD_solvation_energy_kJ_per_mol": -193.9, "B3LYP-D4_zero_point_energy_kJ_per_mol": 240.3, "symmetry_number": 1, "searched": {"relaxations by the learned potential": 264, "constitutions ranked by DFT": 16, "forms that DFT began to relax": 6}, "other_forms": [{"form": "[WO(OH)₃(H₂O)]", "spin": "doublet", "shape": "trigonal bipyramidal", "donors": {"OH": 3, "O": 1, "H₂O": 1}, "free_energy_above_it_with_no_outer_waters_kJ_per_mol": {"ωB97M-V": -7.4, "PBE0-D3(BJ)": -13.0, "r²SCAN-D4": -7.8, "LC-ωPBE-D3(BJ)": -9.9}}], "forms_compared_with_outer_waters": {"about": "Each is from its own search, and as DFT left it. Their free energies are by ωB97M-V and the learned potential's vibrations, and are unsure by about 10 kJ/mol. ", "forms": [{"form": "[WO(OH)₃(H₂O)₂]", "spin": "doublet", "shape": "octahedral", "donors": {"O": 1, "OH": 3, "H₂O": 2}, "free_energy_kJ_per_mol": 0}, {"form": "[WO(OH)₃(H₂O)]", "spin": "doublet", "shape": "trigonal bipyramidal", "donors": {"OH": 3, "O": 1, "H₂O": 1}, "free_energy_kJ_per_mol": 18}]}, "its_clusters_with_outer_waters": [{"hydrogen_bonds_given_to_the_outer_waters": 7, "hydrogen_bonds_taken_from_them": 5, "ωB97M-V_charge_on_them_e": 0.14, "B3LYP-D4_bonds_to_the_centre_Å": {"O": [1.739], "OH": [1.958, 1.996, 2.005], "H₂O": [2.163, 2.355]}, "ωB97M-V_chemical_potential_less_that_with_no_outer_waters_kJ_per_mol": -19.6}, {"hydrogen_bonds_given_to_the_outer_waters": 7, "hydrogen_bonds_taken_from_them": 6, "ωB97M-V_charge_on_them_e": 0.01, "B3LYP-D4_bonds_to_the_centre_Å": {"O": [1.724], "OH": [1.959, 2.006, 2.019], "H₂O": [2.142, 2.411]}, "ωB97M-V_chemical_potential_less_that_with_no_outer_waters_kJ_per_mol": -17.7}]}, {"species": "C₂H₂O₄", "spin": "singlet", "the_ligands'_movable_protons_are_on": {"carboxyl O": 2}, "most_positive_proton": {"on": "O", "ωB97M-V_charge_e": 0.444, "B3LYP-D4_bond_length_Å": 0.978}, "ωB97M-V_most_negative_donor's_charge_e": -0.55, "ωB97M-V_levels_eV": {"highest filled": -10.83, "lowest empty": 0.26}, "ωB97M-V_dipole_D": 4.28, "ωB97M-V_SMD_solvation_energy_kJ_per_mol": -45.9, "B3LYP-D4_zero_point_energy_kJ_per_mol": 126.8, "symmetry_number": 1, "searched": {"relaxations by the learned potential": 176, "constitutions ranked by DFT": 1, "forms that DFT began to relax": 4}, "its_clusters_with_outer_waters": [{"hydrogen_bonds_given_to_the_outer_waters": 2, "hydrogen_bonds_taken_from_them": 3, "ωB97M-V_charge_on_them_e": 0.19, "ωB97M-V_chemical_potential_less_that_with_no_outer_waters_kJ_per_mol": -1.9}, {"hydrogen_bonds_given_to_the_outer_waters": 2, "hydrogen_bonds_taken_from_them": 2, "ωB97M-V_charge_on_them_e": 0.16, "ωB97M-V_chemical_potential_less_that_with_no_outer_waters_kJ_per_mol": -6.9}, {"hydrogen_bonds_given_to_the_outer_waters": 2, "hydrogen_bonds_taken_from_them": 4, "ωB97M-V_charge_on_them_e": 0.23, "ωB97M-V_chemical_potential_less_that_with_no_outer_waters_kJ_per_mol": -8.8}]}, {"species": "[WO(C₂O₄)(OH)(H₂O)₂]", "spin": "doublet", "spins_tried": ["doublet"], "ωB97M-V_⟨S²⟩": 0.755, "coordination_number": 6, "shape": "distorted octahedral", "opposite_each_other": ["H₂O and O", "H₂O and carboxyl O of C₂O₄", "OH and carboxyl O of C₂O₄"], "bonds_to_the_centre": [{"donor": "carboxyl O of C₂O₄", "B3LYP-D4_lengths_Å": [2.027, 2.077], "ωB97M-V_bond_orders": [0.56, 0.47]}, {"donor": "O", "B3LYP-D4_lengths_Å": [1.711], "ωB97M-V_bond_orders": [1.86]}, {"donor": "OH", "B3LYP-D4_lengths_Å": [1.941], "ωB97M-V_bond_orders": [0.79]}, {"donor": "H₂O", "B3LYP-D4_lengths_Å": [2.143, 2.333], "ωB97M-V_bond_orders": [0.37, 0.21]}], "ωB97M-V_charges_e": {"W": 1.92, "C₂O₄": -1.25, "OH": -0.44, "O": -0.62, "H₂O, on average": 0.2}, "ωB97M-V_spin_on_the_centre": 0.97, "most_positive_proton": {"on": "O", "ωB97M-V_charge_e": 0.458, "B3LYP-D4_bond_length_Å": 0.974}, "ωB97M-V_levels_eV": {"highest filled": -8.519, "lowest empty": 0.046}, "ωB97M-V_dipole_D": 18.65, "ωB97M-V_SMD_solvation_energy_kJ_per_mol": -215.8, "B3LYP-D4_zero_point_energy_kJ_per_mol": 242.5, "symmetry_number": 0.5, "searched": {"relaxations by the learned potential": 220, "constitutions ranked by DFT": 26, "forms that DFT began to relax": 9}, "other_forms": [{"form": "[WO(C₂O₄)(OH)(H₂O)]", "spin": "doublet", "shape": "trigonal bipyramidal", "donors": {"carboxyl O of C₂O₄": 2, "OH": 1, "O": 1, "H₂O": 1}, "free_energy_above_it_with_no_outer_waters_kJ_per_mol": {"ωB97M-V": 15.8, "PBE0-D3(BJ)": 10.1, "r²SCAN-D4": 15.9, "LC-ωPBE-D3(BJ)": 13.6}}], "B3LYP-D4_harmonic_wavenumbers_cm⁻¹": "65 75 84 127 140 163 173 184 199 204 246 254 271 294 305 338 346 365 384 445 479 557 589 596 613 716 776 801 846 905 978 1225 1343 1578 1580 1738 1763 3701 3743 3761 3773 3821", "B3LYP-D4_atoms_Å": "W 0.000 0.000 0.000; O -0.956 -1.805 -3.524; C -0.928 -1.257 -2.441; O 0.164 -0.967 -1.774; C -2.229 -0.824 -1.696; O -1.986 -0.265 -0.545; O -3.330 -1.009 -2.180; O 1.740 -0.614 0.602; O 0.217 1.630 -0.472; O -0.356 0.486 2.056; O -0.581 -2.095 0.845; H 2.348 -0.979 -0.060; H -1.260 0.385 2.407; H 0.256 0.134 2.728; H -1.500 -2.247 1.121; H -0.017 -2.461 1.547", "its_clusters_with_outer_waters": [{"hydrogen_bonds_given_to_the_outer_waters": 5, "hydrogen_bonds_taken_from_them": 6, "ωB97M-V_charge_on_them_e": 0.22, "B3LYP-D4_bonds_to_the_centre_Å": {"carboxyl O of C₂O₄": [2.047, 2.095], "O": [1.72], "OH": [1.959], "H₂O": [2.069, 2.267]}, "ωB97M-V_chemical_potential_less_that_with_no_outer_waters_kJ_per_mol": -20.0}], "the_first_cluster's_B3LYP-D4_atoms_Å": "W 0.000 0.000 0.000; O -1.550 -2.126 -3.133; C -1.330 -1.445 -2.150; O -0.151 -1.219 -1.638; C -2.483 -0.747 -1.366; O -2.063 -0.036 -0.365; O -3.651 -0.891 -1.695; O 1.746 -0.673 0.579; O 0.366 1.495 -0.768; O -0.160 0.855 1.878; O -0.708 -1.847 1.108; H 2.178 -1.363 0.008; H -0.663 1.742 1.984; H -0.051 0.411 2.770; H -1.662 -2.001 1.380; H -0.114 -2.107 1.864; O 1.262 -2.247 2.881; H 1.704 -1.702 2.196; H 0.970 -1.586 3.546; O 0.311 -4.037 -0.439; H 0.375 -4.765 0.197; H -0.132 -3.313 0.051; O -0.253 3.614 4.552; H 0.552 3.048 4.519; H -0.723 3.331 5.351; O 2.698 -2.733 -0.912; H 1.900 -3.296 -0.759; H 3.427 -3.202 -0.479; O 3.107 1.156 2.088; H 2.678 0.435 1.560; H 4.060 0.991 2.043; O -3.190 -2.422 1.814; H -3.320 -2.369 2.773; H -3.935 -1.900 1.423; O 0.230 -0.107 4.296; H -0.524 -0.066 4.904; H 0.860 0.607 4.570; O -1.429 3.041 2.158; H -2.331 2.661 2.197; H -1.163 3.291 3.078; O -5.216 -0.916 0.672; H -4.945 -0.074 1.088; H -4.817 -0.862 -0.222; O -3.579 1.223 1.743; H -3.041 0.839 1.020; H -3.364 0.675 2.513; O 2.050 3.376 0.709; H 1.429 2.891 0.136; H 2.485 2.658 1.218; O 1.979 1.928 4.455; H 2.443 1.672 3.618; H 2.672 2.034 5.125"}], "run_times": ["a search by a learned potential (OrbMol-v2, with a cheap continuum), with single points by B3LYP-D4 in C-PCM water in PySCF, 3 runs (3 to 14 atoms): 18 to 159 s each on 8 vCPUs (AMD EPYC, Intel Xeon).", "relaxation of the likeliest forms by B3LYP-D4 in C-PCM water, in PySCF, 2 runs (14 to 19 atoms): 306 to 934 s each on 8 vCPUs (AMD EPYC, Intel Xeon).", "a search by a learned potential (OrbMol-v2, with a cheap continuum), with single points and forces by B3LYP-D4 in C-PCM water in PySCF (17 atoms): 169 s on 8 vCPUs (Intel Xeon).", "relaxation of the likeliest forms by B3LYP-D4 in C-PCM water, in PySCF, 2 runs (3 to 8 atoms): 17 to 76 s each on 4 vCPUs (AMD EPYC).", "vibrations by B3LYP-D4 in C-PCM water, in PySCF, 3 runs (3 to 11 atoms): 5 to 345 s each on 4 vCPUs (AMD EPYC).", "def2-TZVPD single points in PySCF, in four functionals in SMD water, and in ωB97M-V also in C-PCM and a vacuum, 13 runs (3 to 16 atoms): 11 to 1,109 s each on 4 vCPUs (AMD EPYC, Intel Xeon).", "vibrations by B3LYP-D4 in C-PCM water, in PySCF, 3 runs (13 to 16 atoms): 214 to 350 s each on 16 vCPUs (AMD EPYC, Intel Xeon).", "a search of outer waters by a learned potential (OrbMol-v2, with a cheap continuum), 8 runs (44 to 52 atoms): 587 to 1,100 s each on 32 vCPUs (AMD EPYC, Intel Xeon).", "relaxation with outer waters by B3LYP-D4 in C-PCM water, in PySCF, 13 runs (44 to 52 atoms): 292 to 2,383 s each on 16 vCPUs (AMD EPYC, Intel Xeon).", "a search of outer waters by a learned potential (OrbMol-v2, with a cheap continuum), with a closed-shell stand-in for the centre, 5 runs (47 to 52 atoms): 618 to 1,355 s each on 32 vCPUs (AMD EPYC, Intel Xeon).", "def2-TZVPD single points in PySCF, in three functionals in SMD water, 7 runs (44 to 50 atoms): 649 to 1,819 s each on 16 vCPUs (AMD EPYC, Intel Xeon).", "vibrations with outer waters by B3LYP-D4 in C-PCM water, in PySCF, 12 runs (44 to 52 atoms): 1,257 to 2,675 s each on 32 vCPUs (AMD EPYC, Intel Xeon).", "a search by a learned potential (OrbMol-v2, with a cheap continuum), with single points and forces by B3LYP-D4 in C-PCM water in PySCF (19 atoms): 889 s on 16 vCPUs (AMD EPYC).", "def2-TZVPD single points in PySCF, in three functionals in SMD water (52 atoms): 1,317 s on 32 vCPUs (Intel Xeon).", "ωB97M-V/def2-QZVPPD single point in SMD water, in PySCF, 3 runs (3 to 14 atoms): 8 to 332 s each on 4 vCPUs (AMD EPYC, Intel Xeon).", "ωB97M-V/def2-QZVPPD single point in SMD water, in PySCF (16 atoms): 322 s on 8 vCPUs (Intel Xeon)."]}